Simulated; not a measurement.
{"formula": "C10H11Cl5N2Re", "space_group": "P2_1/m", "property": "magnetic ground state among collinear orders", "method": {"name": "r²SCAN+rVV10", "program": "dft", "known_error": "On insulators without a U in our tests, it told rightly whether a magnet has a net moment or is an antiferromagnet in 124 of 135, missed measured ordered moments by 0.4 μB on average, and gave an order to 9 of 22 that really have none. Its competing phases and elements may have used any of our builds. Put on one zero, their energies agreed within 0.13 meV per atom in nine of ten, but about one magnetic run in fifty ended in another state."}, "notes": ["The moments are spins alone, and a site's is that within a sphere whose radius is about 0.4 of its atom's shortest bond.", "A label such as Cl1 counts that element's sites, in the structure's order.", "The values with spin–orbit coupling rest on a further run, with no atom moved and the spins started along c. All the others leave it out.", "Without a U, the gap in r²SCAN+rVV10 of a compound with moments on an open d shell can be several times too narrow.", "With spin–orbit coupling a gap in r²SCAN+rVV10 is usually too narrow, so it needn't be nearer the real one than the gap without.", "The magnetic orders were compared without spin–orbit coupling, which is strong on Re, and can change which is lowest."], "caution": "Some of these results are doubtful; see the notes after them.", "values": {"magnetic_order": "antiferromagnetic", "kind_of_order_is_decided_in_this_method": true, "net_moment_μB_per_formula_unit": 0.0, "site_moments_μB": {"Re": [1.54, -1.54], "Cl1": [0.06, -0.06], "Cl2": [0.06, -0.06], "Cl3": [0.06, -0.06]}, "with_spin_orbit": {"sizes_of_spin_moments_μB": {"Re": 1.51}}, "without_it_on_the_same_k_points": {"sizes_of_spin_moments_μB": {"Re": 1.54}}, "list_of_orders": [{"order": "the ground state's order (spins opposed in all of the Re–Re pairs at 6.89 Å, all at 7.16 Å, half at 7.91 Å and half at 8.91 Å)", "energy_meV_per_magnetic_atom": -5.6}, {"order": "spins opposed in all of the Re–Re pairs at 6.89 Å, none at 7.16 Å, half at 7.91 Å and half at 8.91 Å", "energy_meV_per_magnetic_atom": -5.1}, {"order": "spins opposed in none of the Re–Re pairs at 6.89 Å, all at 7.16 Å, none at 7.91 Å and all at 8.91 Å", "energy_meV_per_magnetic_atom": -1.5}, {"order": "spins opposed in none of the Re–Re pairs at 6.89 Å, all at 7.16 Å, none at 7.91 Å and none at 8.91 Å", "energy_meV_per_magnetic_atom": -1.5}, {"order": "parallel spins", "energy_meV_per_magnetic_atom": 0}]}, "structure": {"cell": {"a": 7.158, "b": 6.889, "c": 15.051, "beta": 103.03}, "sites": [["N", "2e", 0.151, 0.25, 0.3456], ["N", "2e", 0.324, 0.25, 0.9025], ["H", "2e", 0.0608, 0.25, 0.2824], ["H", "2e", 0.1261, 0.25, 0.9839], ["H", "2e", 0.1337, 0.25, 0.5643], ["H", "2e", 0.3687, 0.25, 0.1289], ["H", "2e", 0.3845, 0.25, 0.2865], ["H", "2e", 0.4878, 0.25, 0.58], ["H", "2e", 0.5437, 0.25, 0.8331], ["H", "2e", 0.618, 0.25, 0.4388], ["H", "2e", 0.7172, 0.25, 0.1251], ["H", "2e", 0.8021, 0.25, 0.9723], ["H", "2e", 0.9212, 0.25, 0.406], ["Re", "2e", 0.105, 0.25, 0.7798], ["C", "2e", 0.0757, 0.25, 0.4193], ["C", "2e", 0.195, 0.25, 0.505], ["C", "2e", 0.2771, 0.25, 0.9844], ["C", "2e", 0.3401, 0.25, 0.3505], ["C", "2e", 0.3922, 0.25, 0.5129], ["C", "2e", 0.4143, 0.25, 0.0651], ["C", "2e", 0.4654, 0.25, 0.4348], ["C", "2e", 0.511, 0.25, 0.8998], ["C", "2e", 0.6069, 0.25, 0.0627], ["C", "2e", 0.6546, 0.25, 0.9784], ["Cl", "2e", 0.8599, 0.25, 0.6451], ["Cl", "4f", 0.0558, 0.5082, 0.156], ["Cl", "4f", 0.2798, 0.0097, 0.7217]], "relaxed_in": "r²SCAN+rVV10", "starting_structure": "a measured one from the Crystallography Open Database"}, "ground_state": {"method": "r²SCAN+rVV10", "program": "dft", "energy_above_hull_meV_per_atom": 181}, "notes_on_the_results": {"notes": ["By their coarse meshes of k-points, the list's energies can be several meV off.", "Spins are opposed in all of the Re–Re pairs at 6.89 Å and in all at 7.16 Å. The spins form (1 1 −2) layers 1.8 to 2.6 Å apart, two up and two down. With its spins parallel, the net moment is 3.00 μB per formula unit, which counts the spin outside the spheres too.", "This is the lowest state found from 11 collinear starts. The list's distances and energies, per Re, are from rougher runs with fewer k-points, on the structure relaxed from parallel spins. With the full k-points, and relaxed only where that promised a gain, this state lies 5.6 meV per Re below parallel spins. Relaxing this order promised next to no gain, so its structure is the one to which the parallel start relaxed. The list leaves out further states, from −1.1 up.", "The ground state's band edges weren't searched for again with spin–orbit coupling, so its gap with that may be too wide."]}}